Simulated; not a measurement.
{"formula": "MnPd", "space_group": "P4/mmm", "property": "relaxed structure and formation energy", "method": {"name": "r²SCAN", "program": "dft", "known_error": "On magnetic metals in our tests, it missed measured formation enthalpies by 0.08 eV per atom and volumes by 2% on average."}, "notes": ["A learned potential took the relaxation's first steps, and DFT finished it. No distortion of lower symmetry was looked for, except any that an order of spins or orbitals brings, so the crystal may be unstable against one.", "The hull is built from a list of measured and predicted phases of these elements, in the same method. Most of those were relaxed by a learned potential and then loosely by DFT, which in a few left the potential's cell as it was.", "In our tests the cohesive energies of 22 transition metals missed by 0.4 eV per atom on average, and a compound carries its elements' errors in proportion.", "The states at the Fermi level are averaged over about 0.1 eV.", "Our list of phases has no other structure of this formula, so none was compared.", "r²SCAN can give a metal moments that are too large, or that the real one lacks, and can choose the wrong order.", "r²SCAN's large moments on Mn made several metals' volumes over 5% too large in our tests."], "caution": "Some of these results are doubtful; see the notes after them.", "values": {"formation_energy_eV_per_atom": -0.545, "energy_above_hull_meV_per_atom": 0, "cohesive_energy_eV_per_atom": 4.21, "band_gap_eV": 0.0, "states_at_fermi_level_per_eV_per_atom": 0.11, "unenhanced_sommerfeld_coefficient_mJ_per_K2_per_mol_of_atoms": 0.27, "density_g_per_cm3": 9.12, "volume_Å3_per_atom": 14.69, "magnetic_order": "antiferromagnetic", "kind_of_order_is_decided_in_this_method": true, "net_moment_μB_per_formula_unit": 0.0, "dimensions_of_bonding": 3, "is_polar": false, "nearest_neighbours_Å": {"Mn–Pd": 2.71}, "neighbours": {"Mn": "8 Pd at 2.71 Å and 4 Mn at 2.85 Å [cuboctahedron]", "Pd": "8 Mn at 2.71 Å and 4 Pd at 2.85 Å [cuboctahedron]"}, "lowest_mixture_of_other_formulas": [{"formula": "Mn7Pd9", "space_group": "I4/mmm", "share_of_atoms": 0.889, "formation_energy_eV_per_atom": -0.521, "structure_is_from": "the Materials Project"}, {"formula": "Mn", "share_of_atoms": 0.111}], "energy_above_that_mixture_meV_per_atom": -82}, "measured": ["Measured at an unlisted temperature: a = 2.877 Å and c = 3.585 Å (Philosophical Magazine, Serie 8 16, 1063, 1967; COD 1522067). The relaxed volume is 0.9% smaller.", "The measured magnetic order is antiferromagnetic (quoted by Yadav et al., arXiv:2412.04207, 2024).", "The measured Néel temperature is 780 K (quoted by Kumar et al., arXiv:2003.11569, 2020).", "A real order can be non-collinear, or repeat over a longer distance than any of the few arrangements that are calculated.", "Measured: volume 14.84 Å³/atom (diffraction)."], "structure": {"cell": {"a": 2.847, "c": 3.626}, "sites": [["Mn", "1a", 0, 0, 0], ["Pd", "1d", 0.5, 0.5, 0.5]], "relaxed_in": "r²SCAN", "before_relaxation": {"source": "a calculated one from the Materials Project", "space_group": "Pm-3m", "cell": {"a": 3.11}, "sites": [["Mn", "1a", 0, 0, 0], ["Pd", "1b", 0.5, 0.5, 0.5]]}}, "notes_on_the_results": {"notes": ["The crystal's relaxation began in space group Pm-3m with 2 atoms in the primitive cell, and didn't keep that symmetry.", "The formation energy is relative to antiferromagnetic δ-Mn (lower in r²SCAN than its usual form) and fcc Pd (ferromagnetic in r²SCAN, unlike the real metal; the moments lower it by about 10 meV per atom).", "Against the structure on which the magnetic orders were first compared, the lowest one's relaxation strains the crystal by up to 15.3%.", "Its electrons could fill whole bands, but these overlap the next by at least 1.76 eV."]}, "run_times": {"relaxation_and_ground_state": ["r²SCAN single point, 9 runs (spin-polarised): from 2 s (2 atoms, 500 k-points) to 31 s (4 atoms, 1,458 k-points, light settings) on 4 vCPUs (Intel Xeon), summing to 1.8 min.", "r²SCAN single point (8 atoms, 864 k-points, spin-polarised, light settings): 31 s on 16 vCPUs (AMD EPYC).", "r²SCAN relaxation, 4 runs (spin-polarised): from 26 s (4 atoms, 640 k-points, 3 steps) to 75 s (4 atoms, 588 k-points, 10 steps) on 4 vCPUs (Intel Xeon), summing to 3.6 min.", "r²SCAN relaxation, 2 runs (4 atoms, spin-polarised, 4 steps): 22 s (15×15×15 k-mesh) and 36 s (3,528 k-points) on 16 vCPUs.", "r²SCAN single point with band energies (4 atoms, 3,528 k-points, bands at 328 k-points, spin-polarised): 17 s on 16 vCPUs (Intel Xeon).", "Together these used 50 vCPU-minutes."]}}